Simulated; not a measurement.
{"formula": "Zr4Ir2N", "space_group": "Fd-3m", "property": "Raman spectrum", "method": {"name": "harmonic modes at Γ, from force constants by perturbation theory in r²SCAN", "program": "The DFT code, with our own scripts for the modes and their symmetries", "known_error": "In our tests on 8 metals, half of 23 measured Raman lines were met within 2.1%, but three were 13 to 15% off; none of those crystals had an imaginary mode at Γ."}, "notes": ["The lines' areas aren't calculated.", "The k-points can move a metal's low modes far: in our tests a denser mesh raised one by half in one metal, and made a large imaginary one real in another.", "The values leave out spin–orbit coupling."], "caution": "Some of these results are doubtful; see the notes after them.", "values": {"lines_allowed_by_symmetry": 9, "strongest_line_cm-1": null, "strongest_line_percent_of_area": null, "strongest_line_efficiency_1e-9_per_cm_per_sr": null, "total_efficiency_1e-9_per_cm_per_sr": null, "lines": [{"frequency_cm-1": 89, "symmetry": "T2g", "kinetic_energy_and_motion": "Ir 99%"}, {"frequency_cm-1": 91, "symmetry": "Eg", "kinetic_energy_and_motion": "Ir 96%"}, {"frequency_cm-1": 94, "symmetry": "A1g", "kinetic_energy_and_motion": "Ir 99%"}, {"frequency_cm-1": 106, "symmetry": "T2g", "kinetic_energy_and_motion": "Ir 94%"}, {"frequency_cm-1": 140, "symmetry": "Eg", "kinetic_energy_and_motion": "Zr 96%"}, {"frequency_cm-1": 154, "symmetry": "T2g", "kinetic_energy_and_motion": "Zr 94%"}, {"frequency_cm-1": 229, "symmetry": "T2g", "kinetic_energy_and_motion": "Zr 99%"}, {"frequency_cm-1": 233, "symmetry": "A1g", "kinetic_energy_and_motion": "Zr 99%"}, {"frequency_cm-1": 252, "symmetry": "T2g", "kinetic_energy_and_motion": "Zr 99%"}], "optical_modes_by_where_symmetry_allows_them": {"Raman": "2A1g + 2Eg + 5T2g", "infrared": "8T1u", "neither Raman nor infrared": "4A2u + 4Eu + 3T1g + 5T2u"}}, "structure": {"origin_choice": 2, "cell": {"a": 12.423}, "sites": [["Zr", "16c", 0, 0, 0], ["Zr", "48f", 0.4414, 0.125, 0.125], ["Ir", "32e", 0.2159, 0.2159, 0.2159], ["N", "16d", 0.5, 0.5, 0.5]], "relaxed_in": "r²SCAN", "starting_structure": "a calculated one from the Materials Project"}, "ground_state": {"method": "r²SCAN", "program": "dft", "energy_above_hull_meV_per_atom": 0, "magnetic_order": "none"}, "notes_on_the_results": {"notes": ["In r²SCAN the crystal has no gap, so any laser would be in resonance.", "An imaginary frequency means that in r²SCAN the crystal would distort along that vibration. Moving the atoms along the vibration at 56i cm⁻¹ would lower the space group to I4_1md, R3m or Ima2, or further, depending on how its components are combined.", "An imaginary mode, T1u at 56i cm⁻¹, isn't Raman-active, and so isn't among the lines.", "Its harmonic spectrum, by frozen waves, has a mode of 58i cm⁻¹ at L, so the crystal may distort at 0 K, and all of this is for the undistorted structure."]}, "run_times": {"this_property": ["r²SCAN DFPT Γ-point phonons with their ground state (28 atoms, 6×6×6 k-mesh): 78 min on 16 vCPUs (AMD EPYC)."]}}